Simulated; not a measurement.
{"material": "amorphous In₁₄Te₈₆", "family": "selector and phase-change alloys", "design": {"base": "Te", "second": "In", "second_percent": 14, "third": null, "third_percent": 0, "fourth": null, "fourth_percent": 0}, "nominal_atomic_percent": {"In": 14.0, "Te": 86.0}, "method": "One cell of this glass. A learned potential (a NEP) made a melt of about 100 atoms at 1400 K. The DFT code then cooled it on r²SCAN+rVV10's own forces, from 1200 to 300 K at 14 K/ps under 0.3 GPa, at Γ, with large-core PAW datasets, a cutoff of 300 eV, a smearing of 0.15 eV, steps of 12 fs and a loose convergence of the electrons. It then relaxed the atoms and the volume at 0 K, with its usual datasets. One cell's values scatter about the glass's. The load was chosen to bring six trial glasses near their measured densities when a learned potential cooled them. So fast a quench leaves more disorder than a real glass has, and the composition may really crystallise or unmix. The DFT code calculated the cells in r²SCAN+rVV10 at Γ, without spin. A cell counts as relaxed if no force is over 0.15 eV/Å. A learned potential proposes how the ions follow a strain or a field, and directions in which it slides are pinned. That can leave one cell's modulus a fifth too high. The moduli are Voigt's averages, an upper bound. Neighbours are counted within 0.4 Å of the sum of their covalent radii but not across four-membered rings, and their means are over the atoms. The mean bond length averages each kind of bond's median. The formation energy is from the elements' crystals, in the same build and at the same cutoff but on their own k-meshes, with no correction. The electrons' responses are plain r²SCAN's. ε∞ and the Born charges are by perturbation theory, on a shifted 2×2×2 mesh. The spectrum is the DFT code's, of independent electrons on a 2×2×2 mesh, with the empty bands raised by HSE06's shift. Tauc's line is fitted where α is 100,000 to 400,000 per cm. The index is at 1550 nm, from that spectrum alone. The index leaves out the defects' absorption, below the Tauc gap or under 0.25 eV in r²SCAN. From that cut up to the foot of the range of Tauc's fit, or to 0.2 eV above the cut if that is higher, ε₂ is capped by a curve of Tauc's form, (1 − cut/E)², which is scaled to meet the spectrum there, so that ε₂ falls to zero with no step. That shape is a choice. The cut, and the share of ε₂ that the cap keeps, are the whole glass's. A nearly gapless cell's index can be a fifth from the others'. In plain r²SCAN this cell's gap is 0.72 eV at Γ, but 0.55 eV on the spectrum's mesh, so a gap at Γ overstates its band gap.", "check_against_measurements": "None of these values has been checked against measurements.", "atoms_in_the_cell": {"In": 14, "Te": 86}, "density_g_per_cm3": 5.636, "youngs_modulus_gpa": null, "mean_coordination": 2.66, "mean_bond_length_angstrom": 2.842, "formation_energy_ev_per_atom": -0.042, "static_dielectric_constant": 29.76, "refractive_index": 4.211, "tauc_gap_ev": 0.767, "bulk_modulus_gpa": null, "shear_modulus_gpa": null, "electronic_dielectric_constant": 15.659, "hse06_gap_between_levels_at_gamma_ev": 1.024, "failures": [], "structure_relaxed_by_dft": {"cubic_cell_side_angstrom": 15.477, "positions_angstrom": {"In": [[8.761, 10.144, 2.575], [9.726, 6.852, 11.639], [0.019, 3.276, 10.142], [4.69, 8.256, 2.397], [3.635, 10.915, 8.925], [10.675, 3.247, 14.277], [5.514, 14.189, 6.087], [11.82, 11.794, 5.693], [6.592, 9.327, 11.732], [8.677, 0.529, 5.933], [8.091, 3.184, 11.468], [12.545, 9.232, 2.922], [1.884, 13.259, 15.374], [8.416, 11.336, 8.971]], "Te": [[12.475, 6.401, 11.346], [14.023, 10.208, 5.085], [0.073, 10.359, 10.423], [12.461, 15.421, 9.466], [7.903, 5.584, 9.826], [10.136, 7.784, 2.988], [1.564, 1.089, 3.947], [2.491, 8.777, 4.166], [12.183, 11.819, 1.61], [11.633, 0.945, 0.211], [11.601, 8.321, 8.634], [0.815, 14.611, 9.472], [3.368, 12.525, 6.558], [11.845, 5.24, 0.308], [14.802, 3.706, 12.913], [14.538, 7.562, 1.653], [6.263, 7.197, 5.711], [12.413, 6.89, 6.431], [11.554, 8.438, 14.957], [9.637, 10.61, 15.267], [3.637, 6.018, 10.364], [5.547, 11.343, 0.009], [9.927, 4.252, 8.141], [1.531, 1.669, 13.28], [10.549, 14.546, 13.858], [10.013, 10.011, 6.986], [10.205, 12.557, 3.401], [8.955, 13.132, 11.132], [12.189, 12.459, 10.139], [9.27, 0.998, 1.763], [13.324, 2.634, 8.496], [9.395, 9.63, 11.423], [5.487, 2.088, 2.721], [1.103, 12.59, 3.619], [9.912, 5.864, 5.866], [3.31, 14.67, 13.328], [5.786, 6.608, 12.089], [12.944, 0.801, 12.219], [5.546, 11.85, 12.499], [6.865, 15.263, 3.761], [3.316, 13.585, 2.277], [5.83, 15.34, 10.013], [3.077, 4.023, 1.728], [3.61, 7.802, 15.296], [14.942, 14.711, 0.315], [8.917, 6.313, 14.324], [0.281, 10.208, 1.766], [7.838, 3.663, 14.342], [3.565, 7.29, 6.301], [15.175, 1.848, 6.227], [7.128, 9.077, 14.924], [14.828, 14.759, 3.254], [8.352, 13.715, 15.312], [7.435, 2.587, 7.441], [1.451, 1.779, 0.711], [13.582, 12.141, 12.525], [12.82, 14.191, 6.702], [5.451, 2.186, 11.483], [9.934, 3.057, 3.471], [2.168, 1.488, 10.191], [4.75, 0.483, 15.389], [11.243, 1.276, 5.226], [0.869, 5.864, 13.85], [13.573, 4.512, 3.888], [6.134, 6.02, 3.226], [13.127, 8.783, 12.667], [8.093, 13.248, 6.676], [1.493, 15.046, 6.768], [1.233, 10.634, 14.604], [1.506, 7.298, 11.617], [8.618, 0.055, 9.809], [7.025, 0.266, 13.833], [4.821, 1.269, 7.278], [3.958, 2.817, 4.976], [4.656, 5.23, 15.293], [1.333, 4.245, 6.422], [13.949, 3.684, 1.292], [1.477, 9.253, 8.257], [14.464, 12.112, 8.445], [0.252, 6.348, 3.968], [2.867, 11.378, 11.618], [0.731, 5.635, 8.791], [10.929, 3.145, 11.49], [6.135, 9.617, 8.813], [6.057, 10.719, 2.978], [15.154, 14.565, 12.668]]}}, "notes_on_the_results": {"why_null": "Values of youngs_modulus_gpa, bulk_modulus_gpa and shear_modulus_gpa that aren't known to be sound are left out."}, "run_times": ["melt and quench on a learned NEP in LAMMPS, and an anneal on PET-MAD-S 1.6, of which only 4 hot melts are used here, 6 runs (100 atoms): 842 to 1,007 s each on 4 vCPUs (AMD EPYC).", "r²SCAN+rVV10 dynamics in the DFT code, for one of a quench's four stages, 16 runs (100 atoms): 149 to 202 s each on one H100.", "r²SCAN+rVV10 relaxation, 4 runs (100 atoms): 176 to 391 s each on 8 vCPUs (Intel Xeon).", "r²SCAN optical spectrum and HSE06 levels in the DFT code, 4 runs (100 atoms): 156 to 470 s each on 16 vCPUs (AMD EPYC, Intel Xeon).", "r²SCAN+rVV10 elastic constants in the DFT code, with the ions' moves proposed by the learned potential PET-MAD-S 1.6, 4 runs (100 atoms): 165 to 326 s each on 16 vCPUs (AMD EPYC).", "r²SCAN response to a field in the DFT code, 2 runs (100 atoms): 25 to 37 s each on one H100.", "r²SCAN+rVV10 force constants in the DFT code, along moves proposed by the learned potential PET-MAD-S 1.6, 2 runs (100 atoms): 137 to 218 s each on 16 vCPUs (AMD EPYC, Intel Xeon)."]}